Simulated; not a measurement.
{"material": "amorphous SiO₂/largely crystalline HfO₂ with an oxide layer of 75% Li and 25% Ba", "family": "dipole layers between amorphous silica and largely crystalline hafnia", "design": {"dopant": "Li", "codopant": "Ba", "share": 25}, "added_cations_1e14_per_cm2": {"Ba": 1.81, "Li": 5.44}, "method": "Learned potentials made this structure. NEP89 quenched the two films, and PET-MAD relaxed them, and then, with every mass set to 25 u, melted the middle of the stack at 5000 K, held it at 3200 K for 4.5 ps, cooled it to 1400 K in 9 ps and then to 100 K, and relaxed it. r²SCAN at 500 eV (PAW, Γ point, dipole correction) then relaxed it for up to 12 steps, towards 0.12 eV/Å. Atoms tagged 0 stayed where the potentials put them, and those tagged 2 moved as one body. The undoped stacks' and crystalline oxides' values were calculated beforehand in the DFT code, with the same PAW files. A threshold shift is the vacuum step of a blank, which is the same stack with a layer of HfO₂, less this stack's.", "check_against_measurements": "This method missed its check: for six elements, differences between mean shifts were 0.32 V off, where 0.25 was allowed and predicting no change gives 0.44. That supports a large change's direction, and not its size. The other quantities are unchecked. No measured shift was compared for Ba. No measured shift was compared for Li.", "limits": "There is no silicon channel, gate metal or fixed charge, and the layer was put at the interface by hand. The potentials have no explicit long-range electrostatics. PET-MAD's energies favour large dipoles more than r²SCAN's do, so it probably exaggerates differences between layers. The slab's free faces can set its gap. The melt's height is fixed by an assumed volume for each oxide, which the added thickness mostly repeats.", "note": "This is one small glass. Its step scatters from glass to glass by 0.6 to 1.2 V, depending on the layer, so only the mean of many is a prediction. A state's shares are as the DFT code divides it among the atoms, and another division would give other shares.", "zero_of_the_shifts": "The blank only adds HfO₂ to HfO₂, which should shift nothing, yet its vacuum step lies 0.26 ± 0.05 V from that of the stack with no layer, for an unknown cause. So the zero of these shifts is unsure by about that much, and those from the blank were mostly more negative than the measured ones.", "threshold_shift_of_all_cells_V": {"mean": -1.077, "standard_error": 0.077, "cells": 126, "mean_from_the_stack_with_no_layer": -0.805}, "r2SCAN": {"vacuum_step_hafnia_less_silica_eV": -0.315, "slab_gap_eV": 4.173, "highest_filled_state_shares": {"Si": 0.0, "O": 0.96, "Hf": 0.04, "Li": 0.0, "Ba": 0.0}, "lowest_empty_state_shares": {"Si": 0.03, "O": 0.5, "Hf": 0.41, "Li": 0.03, "Ba": 0.03}, "threshold_shift_V": -1.55, "largest_force_left_eV_per_angstrom": 0.068, "dopants": {"Ba": {"effective_coordination_number": 5.89, "oxygen_bond_angstrom": 2.785, "share_of_its_oxygens_on_Si": 0.85, "share_of_its_oxygens_on_Hf": 0.38}, "Li": {"effective_coordination_number": 2.68, "oxygen_bond_angstrom": 1.933, "share_of_its_oxygens_on_Si": 0.92, "share_of_its_oxygens_on_Hf": 0.42}}, "Si_O_Si_bridges": 40, "oxygens_on_one_Si": 16, "O_O_bonds": 0}, "structure_from_the_learned_potentials": {"cell_angstrom": [10.5, 10.5, 28.0], "elements": "Si O O O O Si O Si O O O O O O O O Si O O O O Si Si O Si Si Si Si O O O O O O O O O Si O O O Si Si O O O Si O Si Si Si Si O O Si O O O O O O O Si Si O O Si Si O Si O O O O O O O Hf O O O O O O Hf Hf Hf Hf Hf Hf Hf O O Hf Hf Hf Hf Hf Hf Hf Hf Hf Hf O O O O O Hf O O O Hf O O Hf O O O O O O O O O O O O O Hf O O Hf O O O O O Hf O O O O O O O Li Li O Li Li Li Ba O O Li Ba", "tags": "0000011001100101111111111000100010000001101111100111010010010100111111102211121211121211122221211111122122122111212211122212221222112222111221121111111111111", "positions_angstrom": [[9.438, 1.567, 7.331], [3.667, 6.087, 7.49], [10.252, 8.343, 5.71], [7.912, 2.169, 7.484], [0.241, 3.894, 8.612], [8.13, 4.112, 14.27], [6.681, 10.162, 13.663], [0.986, 3.529, 7.238], [6.335, 0.138, 7.245], [4.444, 3.28, 10.942], [4.123, 10.367, 12.856], [3.45, 8.221, 9.013], [4.907, 9.695, 5.353], [1.037, 1.956, 11.074], [9.073, 8.654, 8.21], [0.393, 6.258, 12.782], [1.576, 6.508, 11.683], [6.088, 1.378, 11.79], [1.146, 5.73, 10.297], [0.76, 1.452, 15.531], [1.503, 8.171, 11.484], [6.192, 6.943, 10.657], [5.474, 0.67, 13.152], [7.841, 3.659, 12.727], [10.32, 5.067, 9.642], [6.342, 1.71, 7.6], [2.511, 9.424, 8.423], [1.383, 8.343, 5.914], [9.714, 4.456, 14.285], [2.467, 2.821, 7.361], [5.47, 8.047, 7.294], [5.261, 2.635, 6.784], [7.055, 5.758, 11.352], [9.355, 0.16, 6.55], [1.267, 4.969, 6.564], [10.402, 2.577, 6.475], [9.43, 6.233, 8.95], [3.481, 10.419, 5.765], [10.253, 1.352, 8.725], [1.918, 10.405, 9.535], [5.164, 6.328, 9.511], [2.72, 5.62, 6.244], [2.149, 8.266, 16.212], [9.394, 4.449, 10.819], [5.733, 1.671, 9.12], [5.34, 7.718, 11.747], [2.869, 5.354, 15.692], [7.583, 8.795, 5.965], [6.082, 9.27, 6.43], [5.737, 2.432, 10.552], [10.484, 8.87, 11.645], [8.81, 7.644, 9.421], [2.229, 6.995, 5.48], [10.019, 9.223, 13.108], [9.071, 9.065, 6.621], [2.196, 9.582, 5.195], [10.223, 10.253, 10.794], [1.453, 8.596, 7.52], [3.56, 4.339, 5.577], [7.221, 7.775, 9.723], [3.37, 10.364, 7.405], [9.495, 7.863, 10.858], [4.518, 7.212, 8.302], [3.714, 2.834, 6.264], [5.269, 1.755, 14.386], [3.011, 5.918, 12.03], [0.178, 5.752, 14.307], [7.854, 4.357, 11.273], [2.455, 6.676, 16.615], [0.644, 0.856, 10.006], [1.654, 5.128, 14.65], [3.457, 1.497, 5.334], [0.379, 9.793, 20.779], [3.883, 2.019, 20.987], [7.195, 5.346, 14.647], [7.587, 2.228, 17.515], [5.708, 0.045, 16.907], [7.382, 0.547, 22.367], [2.877, 3.994, 16.59], [7.378, 9.793, 20.78], [2.53, 5.52, 18.924], [7.995, 2.713, 15.072], [2.168, 3.052, 19.044], [5.63, 6.954, 22.798], [7.422, 4.021, 18.52], [3.881, 0.546, 22.366], [9.376, 1.719, 16.483], [0.485, 9.706, 18.689], [3.555, 7.216, 18.594], [2.13, 8.384, 21.263], [9.131, 3.138, 21.283], [9.129, 4.512, 22.752], [2.132, 1.697, 22.803], [9.293, 7.264, 17.217], [5.631, 8.384, 21.263], [4.2, 10.264, 18.368], [1.809, 2.017, 17.148], [5.877, 2.15, 16.308], [6.114, 6.186, 16.092], [3.967, 4.08, 18.411], [6.821, 9.472, 15.673], [7.38, 5.804, 22.377], [3.88, 5.804, 22.377], [7.859, 5.638, 17.441], [9.13, 6.953, 22.798], [5.629, 9.758, 22.73], [5.608, 7.97, 14.887], [2.128, 4.512, 22.752], [5.632, 3.136, 21.284], [2.197, 8.525, 14.667], [7.418, 7.861, 16.596], [0.222, 3.358, 17.101], [0.38, 5.803, 22.376], [4.92, 5.951, 17.855], [3.878, 4.544, 20.798], [0.381, 0.547, 22.366], [10.355, 0.96, 18.035], [9.344, 8.547, 18.837], [2.061, 8.429, 19.222], [0.379, 4.545, 20.796], [5.63, 4.512, 22.751], [7.381, 4.546, 20.797], [4.106, 1.926, 17.425], [0.381, 2.022, 20.987], [9.133, 9.756, 22.731], [2.129, 6.953, 22.796], [0.691, 8.708, 16.84], [3.881, 7.268, 20.981], [0.379, 7.267, 20.979], [9.131, 8.383, 21.263], [5.808, 4.04, 16.735], [2.285, 0.324, 18.222], [2.132, 3.136, 21.283], [9.131, 1.696, 22.805], [7.38, 7.267, 20.98], [7.382, 2.022, 20.988], [0.011, 6.166, 18.156], [5.64, 3.335, 19.232], [0.577, 4.466, 18.739], [5.633, 1.696, 22.805], [2.132, 9.759, 22.731], [9.219, 3.584, 19.217], [5.091, 8.556, 19.056], [3.876, 9.792, 20.778], [4.284, 5.632, 15.0], [8.54, 0.038, 15.72], [6.256, 8.376, 13.144], [0.253, 8.728, 14.656], [7.081, 3.34, 10.32], [3.661, 8.974, 11.536], [3.89, 5.023, 10.516], [3.879, 9.079, 14.266], [8.997, 1.035, 12.942], [10.089, 6.878, 15.288], [3.475, 8.826, 17.05], [4.386, 6.443, 13.22], [2.649, 2.824, 12.727]]}, "structure_after_r2SCAN": {"cell_angstrom": [10.5, 10.5, 28.0], "elements": "Si O O O O Si O Si O O O O O O O O Si O O O O Si Si O Si Si Si Si O O O O O O O O O Si O O O Si Si O O O Si O Si Si Si Si O O Si O O O O O O O Si Si O O Si Si O Si O O O O O O O Hf O O O O O O Hf Hf Hf Hf Hf Hf Hf O O Hf Hf Hf Hf Hf Hf Hf Hf Hf Hf O O O O O Hf O O O Hf O O Hf O O O O O O O O O O O O O Hf O O Hf O O O O O Hf O O O O O O O Li Li O Li Li Li Ba O O Li Ba", "tags": "0000011001100101111111111000100010000001101111100111010010010100111111102211121211121211122221211111122122122111212211122212221222112222111221121111111111111", "positions_angstrom": [[9.438, 1.567, 7.331], [3.667, 6.087, 7.49], [10.252, 8.343, 5.71], [7.912, 2.169, 7.484], [0.241, 3.894, 8.612], [8.468, 4.137, 14.207], [6.955, 10.144, 13.594], [0.986, 3.529, 7.238], [6.335, 0.138, 7.245], [4.488, 3.147, 11.054], [4.35, 10.439, 12.92], [3.45, 8.221, 9.013], [4.907, 9.695, 5.353], [0.97, 1.842, 11.16], [9.073, 8.654, 8.21], [0.635, 6.273, 12.74], [1.724, 6.546, 11.562], [6.323, 1.344, 11.742], [1.212, 5.733, 10.225], [1.296, 1.532, 15.376], [1.529, 8.183, 11.316], [6.224, 6.958, 10.646], [5.757, 0.68, 13.143], [7.974, 3.689, 12.717], [10.355, 5.087, 9.632], [6.342, 1.71, 7.6], [2.511, 9.424, 8.423], [1.383, 8.343, 5.914], [10.078, 4.382, 14.158], [2.467, 2.821, 7.361], [5.47, 8.047, 7.294], [5.261, 2.635, 6.784], [7.082, 5.774, 11.353], [9.355, 0.16, 6.55], [1.267, 4.969, 6.564], [10.402, 2.577, 6.475], [9.43, 6.233, 8.95], [3.481, 10.419, 5.765], [10.253, 1.352, 8.725], [1.932, 10.439, 9.509], [5.179, 6.344, 9.516], [2.72, 5.62, 6.244], [2.546, 8.247, 16.114], [9.438, 4.477, 10.81], [5.768, 1.682, 9.126], [5.481, 7.787, 11.776], [3.258, 5.351, 15.592], [7.583, 8.795, 5.965], [6.082, 9.27, 6.43], [5.814, 2.411, 10.575], [10.523, 8.829, 11.583], [8.82, 7.644, 9.426], [2.229, 6.995, 5.48], [10.213, 9.239, 13.074], [9.071, 9.065, 6.621], [2.196, 9.582, 5.195], [10.192, 10.161, 10.676], [1.453, 8.596, 7.52], [3.56, 4.339, 5.577], [7.232, 7.774, 9.681], [3.37, 10.364, 7.405], [9.458, 7.816, 10.897], [4.518, 7.212, 8.302], [3.714, 2.834, 6.264], [5.629, 1.778, 14.357], [3.199, 6.07, 11.855], [0.538, 5.693, 14.245], [7.902, 4.384, 11.267], [2.832, 6.66, 16.532], [0.626, 0.817, 10.0], [2.039, 5.102, 14.543], [3.457, 1.497, 5.334], [0.842, 9.816, 20.693], [4.346, 2.042, 20.902], [7.654, 5.434, 14.624], [8.072, 2.256, 17.444], [6.163, 0.062, 16.837], [7.845, 0.57, 22.282], [3.306, 4.002, 16.499], [7.84, 9.815, 20.695], [2.971, 5.517, 18.841], [8.328, 2.744, 15.016], [2.609, 3.056, 18.953], [6.092, 6.976, 22.713], [7.881, 4.043, 18.471], [4.344, 0.568, 22.281], [9.825, 1.78, 16.391], [0.936, 9.718, 18.604], [3.979, 7.212, 18.51], [2.593, 8.407, 21.178], [9.593, 3.16, 21.198], [9.591, 4.534, 22.667], [2.594, 1.72, 22.717], [9.719, 7.26, 17.181], [6.093, 8.406, 21.178], [4.638, 10.257, 18.262], [2.272, 2.027, 17.061], [6.343, 2.177, 16.243], [6.524, 6.234, 16.04], [4.417, 4.076, 18.324], [7.271, 9.494, 15.606], [7.842, 5.826, 22.292], [4.342, 5.827, 22.292], [8.279, 5.668, 17.406], [9.592, 6.975, 22.713], [6.091, 9.781, 22.645], [6.006, 7.999, 14.883], [2.591, 4.534, 22.666], [6.094, 3.158, 21.198], [2.592, 8.487, 14.559], [7.871, 7.89, 16.521], [0.655, 3.379, 17.002], [0.842, 5.826, 22.291], [5.346, 5.962, 17.773], [4.341, 4.566, 20.713], [0.844, 0.57, 22.281], [10.819, 0.96, 17.88], [9.792, 8.572, 18.776], [2.518, 8.458, 19.13], [0.842, 4.568, 20.711], [6.092, 4.534, 22.666], [7.843, 4.568, 20.712], [4.548, 1.95, 17.354], [0.843, 2.045, 20.902], [9.596, 9.779, 22.646], [2.592, 6.976, 22.711], [1.104, 8.709, 16.751], [4.343, 7.29, 20.896], [0.842, 7.289, 20.894], [9.593, 8.405, 21.178], [6.245, 4.056, 16.661], [2.728, 0.328, 18.122], [2.595, 3.158, 21.198], [9.594, 1.718, 22.72], [7.842, 7.289, 20.895], [7.845, 2.044, 20.903], [0.43, 6.185, 18.147], [6.098, 3.345, 19.146], [1.023, 4.474, 18.658], [6.096, 1.719, 22.72], [2.594, 9.781, 22.646], [9.678, 3.59, 19.139], [5.525, 8.561, 18.94], [4.338, 9.815, 20.693], [4.668, 5.671, 14.909], [8.949, 0.128, 15.576], [6.606, 8.308, 13.119], [0.626, 8.683, 14.524], [7.094, 3.399, 10.312], [3.926, 8.973, 11.682], [3.942, 4.886, 10.566], [4.327, 9.077, 14.369], [9.159, 1.07, 12.837], [10.491, 6.801, 15.264], [3.883, 8.826, 16.924], [4.517, 6.444, 13.13], [2.736, 2.344, 12.936]]}, "run_times": ["melt and quench of 2 cells with the learned potential PET-MAD, 64 runs (157 atoms): 1,957 to 4,808 s each on 4 vCPUs (AMD EPYC, Intel Xeon).", "r²SCAN relaxation, 126 runs (157 atoms): 85 to 944 s each on 16 vCPUs (AMD EPYC, Intel Xeon).", "HSE06 single point, 4 runs (157 atoms): 383 to 562 s each on 16 vCPUs (AMD EPYC)."]}